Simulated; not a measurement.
{"formula": "LiMg4Os2H13", "space_group": "P6_3/mmc", "property": "electronic permittivity and Born charges", "method": {"name": "HSE06 perturbation theory, with the ions held, on the structure from r²SCAN", "program": "dft", "known_error": "In our tests of HSE06 on 19 crystals without moments, the electronic permittivity was typically 2% from the measured one, and at worst 35% too low."}, "notes": ["The indices and the reflectance, at normal incidence, hold well below the gap and above the vibrations, and the polarisability is by Clausius and Mossotti's relation. A single permittivity is a mean over directions, and the single index and the reflectance follow from the mean electronic permittivity. The principal indices are listed lowest first, and the birefringence is their spread.", "Tensors have x along a and y in the plane of a and b, and a Born tensor is that of the atom at its site's listed position, with a row for each direction of the field. An element's sites are numbered in the structure's order.", "The structure's stability wasn't tested in HSE06.", "The values leave out spin–orbit coupling.", "The remaining notes are on the crystal's structure and ground state.", "The gap in r²SCAN is typically 20 to 30% too narrow, by our tests.", "With spin–orbit coupling a gap in r²SCAN is usually too narrow, so it needn't be nearer the real one than the gap without."], "caution": "Some of these results are doubtful; see the notes after them.", "structure": {"cell": {"a": 4.696, "c": 18.359}, "sites": [["Li", "2c", "1/3", "2/3", 0.25], ["Mg", "4e", 0, 0, 0.1493], ["Mg", "4f", "1/3", "2/3", 0.5525], ["Os", "4f", "1/3", "2/3", 0.1046], ["H", "2b", 0, 0, 0.25], ["H", "12k", 0.1648, 0.3296, 0.0514], ["H", "12k", 0.4992, 0.9984, 0.1604]], "relaxed_in": "r²SCAN", "starting_structure": "a calculated one from the Materials Project"}, "values": {"electronic_permittivity": 4.14, "refractive_index": 2.04, "principal_refractive_indices": [1.967, 2.069, 2.069], "birefringence": 0.102, "reflectance_below_the_gap": 0.116, "electronic_polarisability_Å3_per_formula_unit": 21.4, "electronic_permittivity_tensor": [[4.28, 0, 0], [0, 4.28, 0], [0, 0, 3.87]], "born_charges_e": [{"site": "Li", "mean": 1.1, "tensor": [[0.8, 0, 0], [0, 0.8, 0], [0, 0, 1.7]]}, {"site": "Mg1", "mean": 2.04, "tensor": [[2.22, 0, 0], [0, 2.22, 0], [0, 0, 1.68]]}, {"site": "Mg2", "mean": 2.05, "tensor": [[2.17, 0, 0], [0, 2.17, 0], [0, 0, 1.81]]}, {"site": "Os", "mean": -3.36, "tensor": [[-3.66, 0, 0], [0, -3.66, 0], [0, 0, -2.76]]}, {"site": "H1", "mean": -1.02, "tensor": [[-0.78, 0, 0], [0, -0.78, 0], [0, 0, -1.52]]}, {"site": "H2", "mean": -0.11, "tensor": [[0.18, 0, 0], [0, -0.43, -0.42], [0, -0.34, -0.09]]}, {"site": "H3", "mean": -0.14, "tensor": [[0.17, 0, 0], [0, -0.41, -0.48], [0, -0.35, -0.18]]}]}, "ground_state": {"method": "r²SCAN", "program": "dft", "energy_above_hull_meV_per_atom": 0, "magnetic_order": "none"}, "notes_on_the_results": {"notes": ["Those differ slightly, which adds to the error of any difference between the runs, and can by itself fail a check.", "The field's k-mesh was a little too coarse. So HSE06's response is corrected by two thirds of the change that r²SCAN shows from that mesh to a converged one, since HSE06's electronic permittivity changed by about that share in our tests. Uncorrected, the mean electronic permittivity is 4.10."]}, "run_times": {"this_property": ["HSE06 single point (40 atoms, 9 k-points): 11 s on 16 vCPUs (AMD EPYC).", "HSE06 DFPT permittivity and Born charges with their ground state (40 atoms, 9 k-points): 5.5 min on 16 vCPUs (AMD EPYC).", "r²SCAN DFPT permittivity and Born charges with their ground state (40 atoms, 9 k-points): 19 s on 16 vCPUs (AMD EPYC).", "r²SCAN DFPT permittivity and Born charges with their ground state (40 atoms, 50 k-points, further k-points of its own for the field's response): 14 s on 16 vCPUs (AMD EPYC).", "Together these used 1.7 vCPU-hours."]}}